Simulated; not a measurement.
{"formula": "LaYNi10", "space_group": "Pmmm", "property": "magnetic moments under pressure", "method": {"name": "r²SCAN, from cells of slightly less and more volume with the shape and atoms relaxed, at 0 K", "program": "dft", "known_error": "In our tests of r²SCAN on three strongly magnetic metals, the net moment's fall with pressure was within 12% of the measured one in two of them, but three times too small in YFe₂, and in 29 crystals whose d ln m/d ln V was 1 or more, another meta-GGA found no magnetic order in half, and typically differed by a factor of two in the rest."}, "notes": ["The remaining notes are on the crystal's structure and ground state.", "r²SCAN can give a metal moments that are too large, or that the real one lacks, and can choose the wrong order."], "values": {"log_moment_slope_with_log_volume": 1.44, "hydrostatic_bulk_modulus_GPa": 154}, "structure": {"cell": {"a": 3.924, "b": 4.9, "c": 8.498}, "sites": [["La", "1a", 0, 0, 0], ["Y", "1g", 0, 0.5, 0.5], ["Ni", "1d", 0.5, 0, 0.5], ["Ni", "1f", 0.5, 0.5, 0], ["Ni", "2q", 0, 0, 0.3367], ["Ni", "2r", 0, 0.5, 0.1707], ["Ni", "4v", 0.5, 0.2538, 0.2562]], "relaxed_in": "r²SCAN", "starting_structure": "a calculated one from the Materials Project"}, "ground_state": {"method": "r²SCAN", "program": "dft", "energy_above_hull_meV_per_atom": 2, "magnetic_order": "ferromagnetic"}, "notes_on_the_results": {"notes": ["With 2% less and more volume (steps of 0.02 in ln V), and the shape and atoms relaxed, in the same magnetic order, the pressure changes by +3.21 and −2.93 GPa, which is a bulk modulus of 154 GPa. Each 1% of volume changes a by 0.27%, b by 0.36% and c by 0.37%.", "The integral of the spin density's size, which is 0.47 μB per atom, changes by −2.79% when squeezed and by +2.97% when stretched, so d ln m/d ln V is 1.44. The net moment changes by −0.081 and +0.090 μB per formula unit."]}, "run_times": {"this_property": ["r²SCAN relaxation in a fixed cell, 6 runs (12 atoms, 504 k-points, spin-polarised): from 21 s to 95 s (both of those: 3 steps) on 16 vCPUs, summing to 6.2 min."]}}